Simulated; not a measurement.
{"formula": "CaBi2", "space_group": "Cmcm", "property": "relaxed structure and ground state", "method": {"name": "PBEsol", "program": "dft", "in_general": "The crystal is relaxed with density functional theory in a plane-wave PAW code, using PBEsol, a GGA functional, with spin. DFT starts from a learned potential's guess (PET-MAD or PET-OMat) where that lies near the starting structure, and from the starting structure too where the guess goes far. A few collinear magnetic orders are tried wherever a moment survives, and the relaxation keeps the starting symmetry unless such an order lowers it. All this is at 0 K, for perfectly ordered crystals, without zero-point energy, spin–orbit coupling, a Hubbard U or long-range dispersion forces."}, "values": {"volume_Å3_per_atom": 29.83, "density_g_per_cm3": 8.5, "formation_energy_eV_per_atom": -0.598, "band_gap_eV": 0.0, "magnetic_order": "none"}, "structure": {"cell": {"a": 4.719, "b": 16.823, "c": 4.508}, "sites": [["Ca", "4c", 0, 0.0981, 0.25], ["Bi", "4c", 0, 0.4335, 0.25], ["Bi", "4c", 0, 0.7422, 0.25]], "relaxed_in": "PBEsol", "starting_structure": "a measured one from the Crystallography Open Database", "before_relaxation": {"space_group": "Cmcm", "cell": {"a": 4.697, "b": 17.069, "c": 4.613}, "sites": [["Ca", "4c", 0, 0.0974, 0.25], ["Bi", "4c", 0, 0.4342, 0.25], ["Bi", "4c", 0, 0.7449, 0.25]]}}, "measured": ["Measured at an unlisted temperature: a = 4.697 Å, b = 17.069 Å and c = 4.613 Å (Winiarski et al., Physical Chemistry Chemical Physics, 2016; COD 7226121). The relaxed volume is 3.2% smaller. In the measured cell, the relaxed fractional coordinates put every atom within 0.05 Å of its measured place."], "notes_on_the_results": {"notes": ["Relaxed CaBi₂: space group Cmcm, 6 atoms in the primitive cell, 29.83 Å³ per atom, 8.50 g/cm³", "Neighbours: Ca has 10 Bi at 3.31 to 3.64 Å and 2 Ca at 4.00 Å. Bi1 has 2 Bi at 3.18 Å and 6 Ca (4 at 3.31 and 2 at 3.64 Å). Bi2 has 4 Bi at 3.27 Å and 4 Ca (2 at 3.38 and 2 at 3.51 Å).", "Formation energy: −0.598 eV per atom, from fcc Ca (space group Fm-3m) and rhombohedral Bi (space group R-3m).", "Magnetism: no moments survive from a start with parallel spins.", "Band gap (PBEsol): none, so it is a metal. The density of states at the Fermi level, averaged over about 0.1 eV, is 0.32 per eV per atom."]}, "run_times": {"this_calculation": ["PBEsol single point, 4 runs (6 atoms): from 6 s (48 k-points, spin-polarised) to 18 s (512 k-points) on 4 vCPUs, summing to 48 s.", "PBEsol relaxation (6 atoms, 224 k-points, 6 steps): 17 s on 4 vCPUs (AMD EPYC).", "PBEsol relaxation (6 atoms, 512 k-points, 4 steps): 14 s on 16 vCPUs (AMD EPYC).", "PBEsol single point with band energies (6 atoms, 280 k-points, bands at 220 k-points): 12 s on 4 vCPUs (AMD EPYC).", "Together these used 8.9 vCPU-minutes."]}}